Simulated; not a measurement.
{"formula": "NbN", "space_group": "Fm-3m", "property": "the elastic constants, and the bulk, shear and Young's moduli", "method": {"name": "small strains, starting from the crystal as relaxed in PBE+D3", "program": "our DFT code", "run_in": "PBE+D3", "as_run": ["Our DFT code strained the relaxed crystal, in PBE+D3."], "in_general": "The cell is strained slightly along each independent direction, its atoms are relaxed, and the elastic constants are read from the stresses, in the ground state's own method and magnetic order. The moduli are Hill's means for a dense polycrystal at 0 K. They say how a perfect crystal gives at first, and nothing of when it yields or breaks. Our DFT code, VASP or ABINIT gives the forces and stresses, and our own scripts fit the constants to them. Outside our DFT code they also relax the atoms, and they correct VASP's stress for its cutoff."}, "notes": ["Our DFT code strained the relaxed crystal, in PBE+D3."], "caution": "Some of these results are doubtful; see the notes after them.", "values": {"bulk_modulus_in_GPa": 328, "shear_modulus_in_GPa": 138, "Young's_modulus_in_GPa": 362}, "structure": {"cell": {"a": 4.384}, "sites": [["Nb", "4a", 0, 0, 0], ["N", "4b", 0.5, 0.5, 0.5]], "relaxed_in": "PBE+D3", "starting_structure": "a measured one from the Crystallography Open Database"}, "notes_on_the_results": {"notes": ["Elastic constants in GPa (atoms relaxed under strains of about 2%): C₁₁ = 735, C₁₂ = 125, C₄₄ = 75.6.", "A polycrystal, by Hill's mean: bulk modulus 328 GPa, shear modulus 138 GPa, Young's modulus 362 GPa, Poisson's ratio 0.32. The crystal is so anisotropic that the mean is only a rough guide, since Reuss's and Voigt's bounds put the shear modulus between 108 and 167 GPa."]}, "run_times": {"this_calculation": ["Our DFT code, PBE+D3 relaxation in a fixed cell for the elastic constants, 2 runs (2 atoms, 26×26×26 k-mesh, 1 step): 5 to 6 s each on 16 vCPUs (AMD EPYC)."]}}